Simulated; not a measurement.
{"material": "amorphous Si₆₇Zr₁₈Al₁₅ oxide", "nominal_atomic_percent": {"Al": 5.13, "O": 65.81, "Si": 22.91, "Zr": 6.15}, "how_its_cells_were_made": "The learned potential PET-MAD-S 1.6 cooled 6 melts of about 101 atoms (starting temperature 3900 to 4200 K) at 85 to 93 K/ps, with its pressure corrected to DFT's, to 45% of their starting temperature, and then to 300 K in a few ps. VASP, in r²SCAN+rVV10 without spin, then relaxed each glass's atoms and volume at 0 K. Springs kept the hot anions from pairing. So fast a quench leaves more disorder than a real glass has, and the composition may really crystallise or unmix.", "cell": "Number 3 of 6. One cell's values scatter about the glass's.", "atoms_in_the_cell": {"Al": 6, "O": 67, "Si": 23, "Zr": 6}, "structure": {"method": "A learned potential's quench, last relaxed in r²SCAN+rVV10 by our DFT code.", "cubic_cell_side_angstrom": 11.212, "positions_angstrom": {"Al": [[7.8, 0.22, 10.72], [7.26, 8.75, 10.6], [9.86, 2.35, 6.55], [2.63, 4.58, 3.91], [7.3, 4.14, 7.44], [0.97, 2.03, 2.48]], "O": [[9.43, 9.89, 5.31], [11.15, 7.95, 5.06], [2.56, 5.61, 8.31], [11.1, 5.69, 6.25], [8.05, 7.71, 4.86], [9.84, 3.04, 10.81], [4.46, 3.31, 7.98], [2.91, 9.04, 3.31], [1.47, 7.04, 1.17], [4.41, 0.81, 0.74], [5.61, 8.99, 7.81], [2.27, 3.5, 5.66], [7.91, 9.74, 3.21], [8.2, 7.4, 10.95], [7.15, 10.1, 0.66], [3.62, 9.41, 0.78], [0.66, 1.82, 9.96], [0.7, 10.22, 5.91], [8.16, 9.94, 9.61], [1.21, 1.2, 4.07], [5.65, 8.27, 10.27], [3.03, 4.75, 2.14], [1.94, 6.05, 4.59], [7.01, 3.37, 4.62], [0.86, 6.77, 9.87], [8.09, 1.67, 0.76], [0.35, 11.05, 8.37], [3.36, 2.16, 10.05], [6.76, 1.38, 9.83], [3.34, 8.2, 8.84], [1.7, 7.57, 6.81], [4.24, 9.65, 5.66], [6.77, 2.46, 7.15], [7.47, 4.35, 9.12], [10.98, 8.79, 10.88], [5.92, 1.18, 4.94], [8.88, 4.23, 6.59], [10.68, 1.62, 1.76], [3.96, 7.06, 1.68], [4.39, 4.52, 4.61], [5.51, 3.65, 11.2], [9.98, 2.57, 8.26], [4.15, 6.57, 6.77], [2.6, 0.37, 6.66], [4.94, 2.61, 2.76], [6.86, 9.91, 5.69], [8.43, 7.03, 2.32], [5.51, 8.99, 2.5], [8.62, 1.49, 5.68], [2.72, 5.26, 10.94], [10.34, 6.31, 0.63], [8.09, 4.92, 0.8], [3.79, 0.49, 3.67], [9.28, 5.49, 4.26], [9.69, 0.34, 10.72], [1.25, 3.48, 3.48], [6.64, 5.8, 3.82], [10.28, 8.86, 7.59], [5.35, 0.24, 7.31], [0.6, 4.27, 9.4], [4.42, 10.52, 9.73], [2.0, 2.21, 1.03], [2.14, 11.15, 10.87], [10.69, 3.37, 5.21], [6.24, 0.36, 2.56], [6.08, 4.93, 6.39], [0.37, 1.63, 6.39]], "Si": [[9.71, 1.64, 0.52], [9.95, 4.82, 5.54], [2.78, 6.06, 1.2], [8.73, 6.39, 0.85], [2.99, 7.14, 7.68], [1.68, 5.41, 9.68], [3.7, 10.79, 11.21], [10.85, 2.98, 9.51], [6.03, 4.65, 4.76], [8.1, 6.51, 3.79], [6.67, 10.08, 2.24], [0.27, 7.31, 0.08], [8.03, 9.33, 4.77], [2.02, 1.54, 10.7], [4.76, 8.97, 9.17], [5.51, 10.03, 6.56], [7.11, 2.04, 5.6], [0.93, 6.78, 5.59], [5.22, 1.19, 3.47], [1.06, 0.24, 6.99], [1.03, 2.59, 5.01], [3.95, 8.62, 2.15], [10.65, 9.16, 6.04]], "Zr": [[3.86, 4.56, 6.71], [7.43, 3.49, 10.84], [5.13, 1.56, 8.68], [10.26, 9.86, 9.36], [4.1, 2.86, 0.99], [2.74, 10.49, 4.75]]}}, "density": {"method": "The volume that VASP's r²SCAN+rVV10 gave after the learned potential's quench.", "known_error": "It was 4% from the measured density (root mean square) in 45 oxide glasses and dense films.", "g_per_cm3": 2.86}, "thermal_conductivity": {"method": "Calculated by the harmonic theory of Allen and Feldman, in r²SCAN+rVV10 without spin, by our plane-wave PAW DFT code. That relaxed the cell's atoms again at its volume, to 0.003 eV/Å, and found its force constants by perturbation theory, at 500 eV and Γ. They were interpolated to 4×4×4 wavevectors, with the long-ranged forces of the Born charges. A mode's diffusivity sums its couplings to the others by the heat flux, and we gave that sum's delta function a Gaussian's standard deviation of 1.4 meV, which is four spacings of the lower half of the modes. The modes have Bose–Einstein statistics, and the structure is frozen at every temperature. Anharmonicity, the long free paths of sound waves, any electrons' heat and a film's interfaces are left out.", "known_error": "It usually reads low, and it failed its check on films. For about 55 bulk oxide glasses at room temperature, it gave a median 0.8 of the measured value, and 0.65 to 1.1 for eight in ten. About a quarter of those were measured as diffusivities, which we multiplied by our own heat capacities. For 19 oxide and nitride films the median was 0.8 too, but that range was 0.5 to 1.6, and it predicted the changes between one laboratory's films no better than assuming none. In–Zn and In–Ga–Zn oxides read 0.45 to 0.75, and no oxide of Hf or Zr could be checked. Other temperatures are nearly unchecked, and the cold values can be much lower still, as Si₃N₄'s was at 100 K.", "at_300_k_w_per_m_k": 0.839, "along_x_y_and_z_at_300_k_w_per_m_k": [0.914, 0.738, 0.864], "by_temperature_w_per_m_k": {"100 K": 0.421, "150 K": 0.584, "200 K": 0.696, "250 K": 0.778, "300 K": 0.839, "400 K": 0.922, "500 K": 0.975, "600 K": 1.01}}, "dielectric_response": {"method": "Perturbation theory in r²SCAN+rVV10 by our DFT code, on a shifted 2×2×2 mesh, with the ions' part from the harmonic modes at Γ. One soft mode can dominate that part in a cell.", "known_error": "These weren't themselves checked against measurements. In 356 oxide cells both constants were a median 2% above those of a method in VASP, whose static constant erred by about 25% against measured oxides. That one was 1.6 to 1.8 times too high for five of nine films with much La or Zr, and only 0.4 to 0.6 of the four highest measured constants, those of Nb₂O₅, SrTa₂O₆, LaLuO₃ and a bismuth borate.", "electronic_dielectric_constant": 2.59, "static_dielectric_constant": 6.07, "mean_born_charges_e": {"Al": 2.75, "O": -1.77, "Si": 3.3, "Zr": 4.43}}, "run_times": ["r²SCAN+rVV10 relaxation, perturbation theory with a field and Allen–Feldman sums in our DFT code (102 atoms): 582 s on 16 vCPUs (AMD EPYC)."]}